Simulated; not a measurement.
{"formula": "BaCuCrF7", "space_group": "Cc", "property": "relaxed structure and formation energy", "method": {"name": "r²SCAN+U (U = 3 eV on Cu and 1 eV on Cr)", "program": "dft", "known_error": "On oxides, oxysalts and halides of mono- and divalent Cu in our tests, each left out of the fit of its elements' energies, it missed measured formation enthalpies by 0.02 eV per atom on average. Its competing phases and elements may have used any of our builds. Put on one zero, their energies agreed within 0.13 meV per atom in nine of ten, but about one magnetic run in fifty ended in another state."}, "notes": ["The hull is built from a list of measured and predicted phases of these elements, in the same method. Most of those were relaxed by a learned potential and then loosely by DFT, which in a few left the potential's cell as it was.", "The energies of the metals with a U, and of O₂, F₂ and Cl₂, each have a shift that is fitted to measured formation enthalpies.", "In our tests on fluorides of Cr and Co, the method favoured the metal's higher valence by about 0.2 eV per metal atom, which bears on the energy above the hull.", "A label such as F1 counts that element's sites, in the structure's order.", "The formation energy is relative to bcc Ba, Cu's fitted energy, Cr's fitted energy and F₂'s fitted energy.", "In our tests on five chlorides and bromides, the gap in r²SCAN with a U was up to 1.5 eV too narrow. We have tested no fluoride, whose gap may be several eV too narrow.", "r²SCAN+U can choose the wrong magnetic order, or give one to a crystal that really has none."], "caution": "Some of these results are doubtful; see the notes after them.", "values": {"formation_energy_eV_per_atom": -3.086, "energy_above_hull_meV_per_atom": 10, "band_gap_eV": 2.62, "gap_is_direct": false, "least_direct_gap_eV": 2.64, "density_g_per_cm3": 4.93, "volume_Å3_per_atom": 13.0, "magnetic_order": "ferrimagnetic", "kind_of_order_is_decided_in_this_method": false, "net_moment_μB_per_formula_unit": 2.0, "dimensions_of_bonding": 3, "is_polar": true, "nearest_neighbours_Å": {"Cu–F": 1.84, "Cr–F": 1.86, "Ba–F": 2.67}, "neighbours": {"Ba": "12 F at 2.67 to 3.13 Å [BaF₁₂ anticuboctahedron; 2 more F at 3.71 to 3.78 Å]", "Cu": "6 F at 1.84 to 2.34 Å [CuF₆ octahedron, uneven bonds, angles 71 to 107°]", "Cr": "6 F at 1.86 to 1.95 Å [CrF₆ octahedron, angles 86 to 97°]", "F1": "1 Cu at 1.93 Å, 1 Cr at 1.95 Å (Cu–F–Cr 131°) and 2 Ba at 3.05 and 3.11 Å", "F2": "2 Cu at 2.00 and 2.01 Å (115° apart) and 1 Ba at 2.76 Å", "F3": "1 Cr at 1.86 Å and 2 Ba at 2.68 and 2.78 Å", "F4 and F5": "1 Cr at 1.89 to 1.91 Å, 1 Cu at 2.18 to 2.34 Å (Cr–F–Cu 98 to 103°) and 2 Ba at 2.84 to 2.98 Å", "F6": "1 Cu at 1.84 Å and 2 Ba at 2.67 and 2.69 Å", "F7": "2 Cr at 1.94 and 1.95 Å (133° apart) and 1 Ba at 3.13 Å"}, "shortest_distances_of_other_pairs_Å": {"Cu–Cr": 3.21, "Cu–Cu": 3.38, "Cr–Cr": 3.57, "Ba–Cr": 3.76, "Ba–Cu": 3.77}, "lowest_mixture_of_other_formulas": [{"formula": "BaCrF5", "space_group": "P2_12_12_1", "share_of_atoms": 0.7, "formation_energy_eV_per_atom": -3.615, "structure_is_from": "the Materials Project"}, {"formula": "CuF2", "space_group": "P2_1/c", "share_of_atoms": 0.3, "formation_energy_eV_per_atom": -1.878, "structure_is_from": "the Materials Project"}], "energy_above_that_mixture_meV_per_atom": 9}, "structure": {"cell": {"a": 10.674, "b": 9.988, "c": 5.554, "beta": 118.57}, "sites": [["Ba", "4a", 0, 0.1823, 0], ["Cu", "4a", 0.186, 0.404, 0.6221], ["Cr", "4a", 0.3129, 0.1123, 0.857], ["F", "4a", 0.0055, 0.3156, 0.5118], ["F", "4a", 0.1235, 0.4255, 0.2211], ["F", "4a", 0.129, 0.0477, 0.7395], ["F", "4a", 0.2609, 0.2715, 0.9769], ["F", "4a", 0.2618, 0.2013, 0.5223], ["F", "4a", 0.3689, 0.4597, 0.7221], ["F", "4a", 0.3692, 0.0433, 0.2237]], "relaxed_in": "r²SCAN+U (U = 3 eV on Cu and 1 eV on Cr)", "before_relaxation": {"source": "a calculated one from the Open Quantum Materials Database", "space_group": "Cc", "cell": {"a": 10.485, "b": 9.765, "c": 5.452, "beta": 118.56}, "sites": [["Ba", "4a", 0, 0.1847, 0], ["Cu", "4a", 0.1866, 0.4006, 0.6236], ["Cr", "4a", 0.3155, 0.112, 0.862], ["F", "4a", 0.0036, 0.3045, 0.5082], ["F", "4a", 0.1232, 0.4256, 0.2238], ["F", "4a", 0.1297, 0.0456, 0.7448], ["F", "4a", 0.2584, 0.2724, 0.9838], ["F", "4a", 0.262, 0.1953, 0.5152], ["F", "4a", 0.3764, 0.4577, 0.7339], ["F", "4a", 0.3794, 0.0463, 0.2405]]}}, "notes_on_the_results": {"notes": ["DFT reaches this structure both by itself and after a learned potential has taken the relaxation's first steps. No distortion of lower symmetry was looked for, except any that an order of spins or orbitals brings, so the crystal may be unstable against one.", "Through its 12 F, Ba shares faces with 1 Cu and 1 Cr, edges with 4 Ba, 2 Cu and 2 Cr, and corners with 2 Ba, 3 Cu and 3 Cr. Through its 6 F, Cu shares a face with 1 Ba, edges with 2 Ba and 1 Cr, and corners with 3 Ba, 2 Cu (Cu–F–Cu 115°) and 1 Cr. Through its 6 F, Cr shares a face with 1 Ba, edges with 2 Ba and 1 Cu, and corners with 3 Ba, 1 Cu and 2 Cr (Cr–F–Cr 133°).", "The crystal lies 10 meV per atom above another structure of this formula, one built by analogy with a form of BaCuFeF₇, in space group C2. That structure has a formation energy of −3.096 eV per atom and 13.0 Å³ per atom, and is listed with 20 atoms in its primitive cell. On its own mesh of k-points, that structure's gap is 2.3 eV in r²SCAN+U (a full calculation may find another magnetic order, and a gap that differs by about 1 eV).", "The magnetic order is undecided, since the lowest states are too close to rank with confidence.", "The gap depends on the order: in r²SCAN+U and on the same k-points, another state, with opposed spins and no net moment, has a gap that is 0.10 eV wider.", "Occupations of the d shells' natural orbitals, out of 1 for each spin, with U = 1 eV on Cr and 3 eV on Cu: Cu, majority 1.00 × 3, 0.99 × 2 and minority 1.00 × 3, 0.99, 0.20; Cr, majority 0.98, 0.97 × 2, 0.25, 0.24 and minority 0.20, 0.19, 0.09 × 2, 0.08.", "The electrons with a U may settle in several states, and this is the lowest that a search found in this cell.", "The band gap is indirect, from a point near k = (0.54, 0, −0.58) to Γ. Both edges of the gap belong to the majority spin. The least direct gap within one spin lies at a point near k = (0, 0.44, 0). Here k is in the reciprocal axes of the conventional cell."]}, "run_times": {"relaxation_and_ground_state": ["The learned potential PET-OMat, first guess at the structure, which DFT may not use (20 atoms): 14 s on 4 vCPUs (AMD EPYC).", "r²SCAN+U single point, 12 runs (20 atoms): from 17 s (24 k-points, spin-polarised, light settings) to 47 s (48 k-points, spin-polarised, light settings) on 4 vCPUs (AMD EPYC), summing to 6.2 min.", "r²SCAN+U single point, 18 runs (spin-polarised): from 14 s (20 atoms, 36 k-points, light settings) to 1.7 min (40 atoms, 80 k-points) on 16 vCPUs (AMD EPYC), summing to 9.2 min.", "r²SCAN+U search for the lowest filling of the orbitals, 3 runs (20 atoms, 12 k-points, spin-polarised, light settings): 25 to 90 s each on 4 vCPUs (AMD EPYC), summing to 3.2 min.", "r²SCAN+U relaxation, 3 runs (spin-polarised): from 24 s (20 atoms, 24 k-points, 6 steps) to 54 s (40 atoms, 24 k-points, 5 steps) on 16 vCPUs (AMD EPYC), summing to 1.9 min.", "r²SCAN+U single point with band energies, 2 runs (20 atoms, 160 k-points, spin-polarised): 56 s (bands at 59 k-points) and 76 s (bands at 109 k-points) on 16 vCPUs (AMD EPYC).", "Together these used 4.2 vCPU-hours."]}}